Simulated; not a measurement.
{"formula": "KMnP3O9", "space_group": "R3", "property": "effective masses", "method": {"name": "r²SCAN+U without spin–orbit coupling or phonons, as the bare bands' conductivity masses, averaged over each edge's carriers at 300 K", "program": "The DFT code and BoltzTraP2 26.3.1"}, "notes": ["A carrier's mass is the harmonic mean over directions.", "The distance to the next band is the least at one k-point, among the states within 0.1 eV of the edge.", "The moments are held in their order, which a real crystal may have lost at 300 K. Another order, even of nearly the same energy, can halve or double a heavy mass.", "These masses can depend strongly on the U, and with the same U two codes differed by a quarter in one of our tests. Real carriers in such a crystal may hop as small polarons, which are left out.", "The remaining notes are on the crystal's structure and ground state.", "In our tests on oxides of divalent Mn or Ni, the gap in r²SCAN with a U was mostly too narrow, by up to 1.8 eV.", "r²SCAN+U can choose the wrong magnetic order, or give one to a crystal that really has none."], "caution": "Some of these results are doubtful; see the notes after them.", "values": {"electron_mass_mₑ": 0.56, "electron_masses_by_direction_mₑ": {"in the ab plane": 0.57, "along c": 0.55}, "electron_density_of_states_mass_mₑ": 0.55, "effective_density_of_conduction_states_at_300_K_per_cm3": 1e+19, "distance_to_the_next_conduction_band_of_its_spin_eV": 1.09, "hole_mass_mₑ": 30, "hole_masses_by_direction_mₑ": {"in the ab plane": 49, "along c": 17}, "hole_density_of_states_mass_mₑ": 17, "effective_density_of_valence_states_at_300_K_per_cm3": 1.7e+21, "distance_to_the_next_valence_band_of_its_spin_eV": 0.0}, "structure": {"cell": {"a": 10.449, "c": 6.977}, "sites": [["K", "3a", 0, 0, 0], ["Mn", "3a", 0, 0, 0.4917], ["P", "9b", 0.103, 0.7595, 0.3611], ["O", "9b", 0.0519, 0.7036, 0.5763], ["O", "9b", 0.0763, 0.8828, 0.3122], ["O", "9b", 0.1919, 0.08, 0.6753]], "relaxed_in": "r²SCAN+U (U = 1.7 eV on Mn)", "starting_structure": "a calculated one from the Open Quantum Materials Database"}, "ground_state": {"method": "r²SCAN+U", "program": "dft", "energy_above_hull_meV_per_atom": 0, "magnetic_order": "antiferromagnetic"}, "notes_on_the_results": {"notes": ["The magnetic cell is twice as large as the crystal's primitive cell. That folds the bands, so the next band can be the same one, brought from another wavevector."], "on_the_method": {"known_error": "We have no test on magnets or on bands as narrow as its holes', whose masses depend strongly on the functional and the U, and whose real carriers often hop as small polarons."}}, "run_times": {"this_property": ["r²SCAN+U single point with band energies, 6 runs (28 atoms, 108 k-points, spin-polarised): from 13 s (bands at 22 k-points) to 4.4 min (bands at 320 k-points) on 16 vCPUs, summing to 12 min.", "BoltzTraP2, band interpolation and Boltzmann transport (28 atoms, 6 bands, 194 irreducible k-points): 5 s on 4 vCPUs (AMD EPYC).", "Together these used 3.2 vCPU-hours."]}}